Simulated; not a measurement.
{"formula": "Ge", "space_group": "Fd-3m", "property": "surface energy and band edges", "of": {"face": "(1 1 1)", "termination": "Ge, with Ge at 0.82 Å beneath it as cut"}, "method": {"name": "r²SCAN on a slab, with HSE06 for the band edges that are marked so", "program": "dft", "known_error": "In our tests on ten faces, ionisation energies were on average 0.4 eV off in HSE06 and 0.8 in r²SCAN, and up to 1.1 and 1.7 too low (MgO), and seven faces' affinities 0.3 and 0.4 eV off on average, and up to 0.9 and 1.2; the surface energy is untested."}, "notes": ["The band edges given are the crystal's own.", "Broken Ge–Ge bonds may be left dangling, and a face that rebonds can have a far lower energy and other band edges.", "The surface stress is rough: in our test on one face of a metal, it went from 0.8 to 1.9 N/m with the mesh and the thickness.", "The cut breaks 7.2 Ge–Ge (2.46 Å) bonds per nm², for the two new faces together.", "The slab is bare and stoichiometric. A learned potential (PET-OMat) chose its cut and starting positions, from which r²SCAN relaxed it, with its middle held. A reconstruction may have been missed."], "caution": "Some of these results are doubtful; see the notes after them.", "structure": {"origin_choice": 2, "cell": {"a": 5.673}, "sites": [["Ge", "8a", 0.125, 0.125, 0.125]], "relaxed_in": "r²SCAN", "starting_structure": "a measured one from the Crystallography Open Database", "slab": {"atoms": 14, "thickness_A": 22.9, "surface_cell": {"a": 4.01, "b": 4.01, "gamma": 120.0}}}, "values": {"surface_energy_J_per_m2": 1.35, "ionisation_energy_eV": 4.84, "electron_affinity_eV": 4.47, "ionisation_energy_hse06_eV": 4.87, "electron_affinity_hse06_eV": 4.1, "work_function_eV": 4.75, "gap_at_face_eV": 0.0, "tensile_surface_stress_averaged_over_directions_N_per_m": -0.5, "outer_atoms_move_out_from_slab_middle_A": {"Ge": -0.03}}, "measured": ["The measured ionisation energy is 4.8 eV, on the (111) face (quoted by Chen and Pasquarello, Physical Review B, 2014).", "A measured value depends on the face, and on how clean and flat the surface was.", "Measured: electron affinity 4.13 eV (single crystal, (111) face, photoelectric threshold minus gap).", "Measured: ionisation energy 4.8 eV (single crystal, (111) face, photoelectric threshold).", "Measured: surface energy 1.1 J/m² ((111) face).", "Measured: surface energy 1.06 J/m² ((111) face, specific surface energy of cleavage plane, near liquid nitrogen temperature).", "Measured: work function 4.8 eV (single crystal, (111) face, 300 K, cleaved surface, photoelectric).", "Measured: work function 4.8 eV (single crystal, (111) face, p-type)."], "ground_state": {"method": "r²SCAN", "program": "dft", "energy_above_hull_meV_per_atom": 0, "magnetic_order": "none"}, "notes_on_the_results": {"notes": ["The face has states of its own at the Fermi level. Moments or a larger reconstruction could open a gap and lower the energy.", "HSE06 was run on a mesh that is coarse for a slab with no gap, so its band edges are less sure.", "The remaining notes are on the crystal's structure and ground state.", "In r²SCAN, a gap as narrow as this crystal's is often half the real one, or less."]}, "run_times": {"this_property": ["The learned potential PET-OMat, screening and relaxations of candidate slabs, 3 runs (at most 128 atoms): from 19 s (1 face) to 48 s (7 faces) on 16 vCPUs, summing to 1.7 min.", "r²SCAN relaxation in a fixed cell, 10 runs (cell with vacuum): from 9 s (10 atoms, 81 k-points, 3 steps) to 18 min (44 atoms, 36 k-points, 6 steps) on 16 vCPUs (AMD EPYC), summing to 37 min.", "r²SCAN relaxation in a fixed cell (10 atoms, 36 k-points, cell with vacuum, 3 steps): 19 s on 4 vCPUs (AMD EPYC).", "r²SCAN single point, 8 runs: from 14 s (14 atoms, 196 k-points, cell with vacuum) to 3.8 min (44 atoms, 70 k-points, cell with vacuum) on 16 vCPUs, summing to 8.8 min.", "r²SCAN single point, 8 runs: from 7 s (10 atoms, 25 k-points, cell with vacuum) to 2.5 min (32 atoms, 10 k-points, cell with vacuum) on 4 vCPUs (AMD EPYC), summing to 5.6 min.", "r²SCAN single point with band energies (32 atoms, 28 k-points, bands at 26 k-points, cell with vacuum): 3.1 min on 16 vCPUs (AMD EPYC).", "r²SCAN single point with band energies (2 atoms, 7×7×7 k-mesh, bands at 1 k-point): 1 s on 4 vCPUs (AMD EPYC).", "HSE06 single point with band energies (2 atoms, 7×7×7 k-mesh, bands at 3 k-points): 10 s on 16 vCPUs (Intel Xeon).", "HSE06 single point, 4 runs (cell with vacuum): from 32 s (10 atoms, 25 k-points) to 30 min (32 atoms, 10 k-points) on 16 vCPUs (AMD EPYC), summing to 45 min.", "Together these used 26 vCPU-hours.", "These runs were for 4 cuts of its faces together."]}}